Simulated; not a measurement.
{"property": "capture of carriers at a defect's level", "host": "crystalline InGaZnO₄, with Ga and Zn ordered in rows", "formula": "InGaZnO4", "space_group": "P2/m", "defect": "Mg on a site of Zn next to an interstitial O", "symbol": "Mg_Zn–O_i", "level": "(-1/-2)", "series": ["Capture at the levels of Mg_Zn–O_i in crystalline InGaZnO₄, with Ga and Zn ordered in rows", "Capture at the (-1/-2) level of Mg_Zn in crystalline InGaZnO₄, with Ga and Zn ordered in rows, alone and with a neighbouring defect", "Capture at the (-1/-2) level of O_i in crystalline InGaZnO₄, with Ga and Zn ordered in rows, alone and with a neighbouring defect"], "method": "Every value is calculated by DFT, and not measured, in our plane-wave PAW DFT code. Each is under its method's name: the screened hybrid HSE06; DD-r²SCAN, which is r²SCAN with a share of 1/ε∞ = 0.247 of unscreened exact exchange; the middle-range hybrid HISS; or plain r²SCAN, whose gap is too narrow. The cell has 168 sites, on r²SCAN's lattice, with one mean-value k-point and smooth cutoffs centred on 510 eV (HSE06 and HISS) and 540 eV (DD-r²SCAN and r²SCAN). Each charge's start came from a search of many sites, shapes and spins in r²SCAN and HSE06, on an earlier build. HSE06 relaxed those starts. To find two states that a downhill path joins, one charge's structure is then given the other charge and relaxed. Each method relaxed both states at those spins, and followed each along the line through the minima, with closed shells kept unpolarised. Lower electronic states were searched for at both minima's structures, and not at the other points. The points take a looser SCF tolerance than the default, which moved a test's energy by under 0.2 meV. Where the carrier leaves its orbital on the defect, the difference of the two curves is extended as a straight line. Levels have Kumagai and Oba's correction (Phys. Rev. B 89, 195205), and count from that method's own band edges. The ions beyond the cell are added, as a second vibration that a point charge displaces, to the relaxation energies, Huang–Rhys factors, light, barriers and cross-sections. Cross-sections follow Alkauskas, Yan and Van de Walle (Phys. Rev. B 90, 075202), on each method's anharmonic curves. All take HSE06's electron–phonon coupling with the bands within 26 meV of the edge, uncorrected for the cell's charge, and a point charge's Sommerfeld factor at HSE06's harmonic mean mass. That analysis is by our own code. There is no spin–orbit coupling, dispersion term, vibrational entropy or narrowing of the gap by vibrations.", "lab_check": {"result": "This kind missed most of the marks that were set before it was compared with measurements. Only its levels passed. The figures are HSE06's, mostly for Si, Ge and GaN, and no gate oxide or silicon nitride was checked.", "levels": "Passed in HSE06 and DD-r²SCAN, and missed in the other two. 55 of 57 were found, and missed by 0.13 eV on average (10% of the gap), and by up to 0.67. DD-r²SCAN's missed by 0.13, HISS's by 0.18 and r²SCAN's by 0.28. Differences within a host missed by 0.14 eV, which is 90% of their mean size, though those over 0.2 eV had the right sign in 93% of pairs. The only three in oxides (Ga₂O₃ and ZnO) were all about 0.4 eV too shallow (34 to 71% of their depth). HSE06's gaps of GaN and AlN are 8% too narrow, and the other hybrids' 5 to 16% too wide. Oxides' gaps may be further off.", "relaxation_energies": "Missed. 20 were too large by 0.17 eV on average (53% of the measured mean), as an offset and not a factor, and the other hybrids' were larger still. In GaN about 0.07 eV of that comes from how the measured ones are defined. Changes within a host were good to 28%, and those over 0.1 eV had the right sign in 96% of pairs. Ten phonon energies were 37% too low, largely as they leave out the ions beyond the cell.", "light": "Missed. All 16 energies were too low, by 0.45 eV on average (17%; DD-r²SCAN's missed by 12% and HISS's by 11%) and by up to 1.3 in ZnO, though changes over 0.2 eV within a host all had the right sign. Ten widths in GaN were within 11% on average, but their order was unreliable.", "cross_sections": "Missed badly. 30 of 44 got a value. The 16 that release under three times their relaxation energy were off by a median factor of 10, and by up to 10⁵. The other 14 were off by a median factor of about 6,000, and by up to 10¹⁰ or more, nearly all too low, as were all 7 at attractive centres.", "barriers": "Missed. The cross-sections' own had a value for only 11, which missed by 0.02 eV on average, or as much as their size. Of the 16 classical barriers on the curves, 8 were under 0.1 eV, and the rest were 0.12 to 2.3 eV. So a high barrier or a small cross-section here doesn't show that the real capture is slow."}, "known_error": "A random sample, of 69 levels of 25 defects, was repeated in HSE06 in a cell about twice as large, at one k-point. In gaps over 2 eV the levels moved by 0.3% of the gap on average, the relaxation energies by 1.5% of their mean and the barriers by 5% of theirs. In narrower gaps those were 1.3%, 7% and 27%, the last mostly in a few cases. Cross-sections typically moved under twofold, but at worst by over 10⁵ (in Ge). By the later, fuller set of those repeats, about one in nine distances between the minima, and one in seven Huang–Rhys factors, moved by 10% or more. Searching 26 crossings in all coordinates changed their barriers by about 20% of their mean, and lowered 5 by over 0.1 eV. In a small cell, VASP's HSE06 repeated 172 sums of the two relaxation energies to 0.3% of their mean in the wider gaps, and to 0.5% in the narrower. In one more it ended in another electronic state, and was 55% higher. A barrier that rests on an extended curve is rough. Searching 61 defects again, with three times the random moves, found a lower state at 7 of their 183 stable charges (4%).", "definitions": "Q is the mass-weighted distance along the straight line from the higher charge's minimum (x = 0) to the lower's (x = 1). A charge's relaxation energy is its energy at the other's structure above its own minimum. Its phonon energy is from the cell's curvature along Q about that minimum, and its Huang–Rhys factor counts the phonons in its relaxation. A barrier on the curves is the least classical energy at which the two states meet, with the carrier at its band's edge. Tunnelling or a crossing off the line can make a real activation energy far lower, and a repulsive centre's field adds to it. Marcus's is (released − λ)²/4λ, for the mean relaxation energy λ, where the two are within twofold. A capture is inverted if it releases more than the final charge's relaxation energy. Light's energies are vertical ones, between the level and that band's edge. They're given where they lie in the gap and both charges keep the carrier on the defect, and don't show that it glows. A width is at half height, for a Gaussian. It takes one vibration along the line for all those in the cell, and so is narrower than they would give wherever soft and stiff ones both take part. A cross-section is for direct capture by many phonons alone, into one final structure, and is the coefficient over √(3kT/m), with the density-of-states mass. It leaves out capture through excited or hydrogen-like states, other vibrations, Auger capture and light, so a real one can be far larger. The carrier is taken to be in its band, though many oxides trap holes by themselves. A host's atom between the sites, with an empty site beside it, has sometimes just swung aside by about 1 Å, with its bonds whole. A small v is a vacancy.", "notes_with_values_in_HSE06_unless_they_name_another_method": ["Some of these results are doubtful; see the notes after them."], "band_gap_eV": {"HSE06": 3.02, "DD-r²SCAN": 4.08, "HISS": 4.04, "r²SCAN": 1.79}, "level_above_valence_band_eV": {"HSE06": 2.23, "DD-r²SCAN": 2.83, "HISS": 2.73, "r²SCAN": 1.37}, "distance_between_the_minima_u½Å": {"HSE06": 4.91, "DD-r²SCAN": 5.15, "HISS": 5.4, "r²SCAN": 4.64}, "longest_move_of_an_atom_Å": {"HSE06": 0.52, "DD-r²SCAN": 0.53, "HISS": 0.56, "r²SCAN": 0.49}, "part_of_each_relaxation_energy_from_ions_beyond_the_cell_eV": 0.26, "states": [{"charge": -1, "net_spin_μB": 1, "structure_in_HSE06": "One O lies between the sites, with 1 Zn at 1.91 Å, 1 Ga at 1.92 Å, 1 Mg at 1.99 Å and 3 O at 2.05 to 2.47 Å. One Mg lies on a 5-fold site of Zn, with 6 O at 1.99 to 2.40 Å. Those two atoms are 1.99 Å apart. Of the host's other atoms, these have drawn together: In–O from 3.38 to 2.32 Å.", "relaxation_energy_eV": {"HSE06": 1.45, "DD-r²SCAN": 1.58, "HISS": 1.7, "r²SCAN": 1.05}, "phonon_energy_meV": {"HSE06": 24, "DD-r²SCAN": 24, "HISS": 24, "r²SCAN": 23}, "Huang_Rhys_factor": {"HSE06": 52.0, "DD-r²SCAN": 58.0, "HISS": 63.0, "r²SCAN": 38.0}}, {"charge": -2, "net_spin_μB": 0, "structure_in_HSE06": "One O lies between the sites, with 1 Ga at 1.86 Å, 2 Zn at 1.96 to 2.16 Å, 1 Mg at 2.14 Å and 1 O at 2.39 Å. One Mg lies on a 5-fold site of Zn, with 6 O at 2.00 to 2.23 Å. Those two atoms are 2.14 Å apart. Of the host's other atoms, these have drawn together: In–O from 3.27 to 2.38 Å and In–O from 3.38 to 2.23 Å.", "relaxation_energy_eV": {"HSE06": 1.96, "DD-r²SCAN": 2.08, "HISS": 2.22, "r²SCAN": 1.62}, "phonon_energy_meV": {"HSE06": 27, "DD-r²SCAN": 26, "HISS": 26, "r²SCAN": 26}, "Huang_Rhys_factor": {"HSE06": 67.0, "DD-r²SCAN": 73.0, "HISS": 79.0, "r²SCAN": 55.0}}], "electron_capture": {"reaction": "Mg_Zn–O_i(-1) + e⁻ → Mg_Zn–O_i(-2)", "centre": "repulsive", "energy_released_eV": {"HSE06": 0.79, "DD-r²SCAN": 1.26, "HISS": 1.31, "r²SCAN": 0.42}, "barrier_on_the_curves_eV": {"DD-r²SCAN": 0.08, "HISS": 0.09}, "Marcus's_barrier_eV": {"HSE06": 0.12, "DD-r²SCAN": 0.05, "HISS": 0.05, "r²SCAN": 0.16}, "absorbed_light_that_frees_the_carrier_eV": {"HSE06": 2.23, "DD-r²SCAN": 2.84, "HISS": 3.01, "r²SCAN": 1.47}, "direct_multiphonon_cross_section_at_300_K_cm²": {"HSE06": 3.5e-19, "DD-r²SCAN": 1.2e-17, "HISS": 9.2e-18, "r²SCAN": 3.8e-20}, "its_range_among_the_hybrids_in_decades": 1.5, "in_HSE06": {"coupling_eV_per_u½Å": 0.017, "coupling_taken_at": "Mg_Zn–O_i(-2)", "Sommerfeld_factor_at_300_K": 0.041, "coefficient_at_300_K_cm³_per_s": 8.3e-12, "cross_section_cm²": {"150 K": 2.7e-21, "450 K": 2.7e-18}, "its_activation_energy_near_300_K_eV": 0.15}}, "hole_capture": {"reaction": "Mg_Zn–O_i(-2) + h⁺ → Mg_Zn–O_i(-1)", "centre": "attractive", "energy_released_eV": {"HSE06": 2.23, "DD-r²SCAN": 2.83, "HISS": 2.73, "r²SCAN": 1.37}, "barrier_rests_on_an_extended_curve_in": "HSE06, DD-r²SCAN, HISS and r²SCAN", "barrier_on_the_curves_eV": {"r²SCAN": 0.06}, "Marcus's_barrier_eV": {"HSE06": 0.04, "DD-r²SCAN": 0.13, "HISS": 0.08, "r²SCAN": 0.0}, "emitted_light_eV": {"HSE06": 0.78, "DD-r²SCAN": 1.24, "HISS": 1.03, "r²SCAN": 0.32}, "its_width_at_0_K_eV": {"HSE06": 0.41, "DD-r²SCAN": 0.43, "HISS": 0.44}, "doubts_on_the_cross_section": "With the coupling at Mg_Zn–O_i(-2) instead, HSE06 gives 2.1e-16 cm². An attractive centre often captures much faster through its hydrogen-like states. A value over 2.1e-14 cm² passes what s-wave scattering allows at 300 K, so it only shows that the capture is very fast.", "direct_multiphonon_cross_section_at_300_K_cm²": {"HSE06": 2.6e-15, "DD-r²SCAN": 5.1e-18, "HISS": 2.6e-16, "r²SCAN": 1.6e-13}, "its_range_among_the_hybrids_in_decades": 2.7, "in_HSE06": {"coupling_eV_per_u½Å": 0.014, "coupling_taken_at": "Mg_Zn–O_i(-1)", "Sommerfeld_factor_at_300_K": 35.0, "coefficient_at_300_K_cm³_per_s": 2.1e-08, "cross_section_cm²": {"150 K": 1.6e-15, "450 K": 4.8e-15}, "its_activation_energy_near_300_K_eV": 0.03}}, "agreement_between_methods": {"the_level_lies": {"in the gap's upper half": "HSE06, DD-r²SCAN, HISS and r²SCAN"}, "the_lower_barrier_on_the_curves_is": {"the electron's": "HSE06, DD-r²SCAN and HISS", "the hole's": "r²SCAN"}, "the_electron's_capture_is": {"not inverted": "HSE06, DD-r²SCAN, HISS and r²SCAN"}, "the_hole's_capture_is": {"inverted": "HSE06, DD-r²SCAN, HISS and r²SCAN"}, "range_of_λ_among_the_hybrids_as_percent_of_its_mean": 14}, "atoms_in_HSE06": {"orbital_that_takes_the_carrier": "By Löwdin's projections at x = 0.4 and one k-point, which can make like atoms differ, it has 45% on O1 (mostly p), 36% on O5 (mostly p) and 6% on O9 (mostly p), and 2% on the half of the atoms that is furthest from the defect.", "bonds_and_near_distances_that_change_most_Å_from_-1_to_-2": ["Zn2–O1 2.803 → 2.157", "O1–O5 2.05 → 2.51", "In1–O7 2.748 → 2.383", "Zn1–O5 2.308 → 2.069", "O6–Mg1 2.395 → 2.230", "O1–Mg1 1.989 → 2.144", "Ga3–O10 2.228 → 2.331"], "columns": "atom | place at x = 0, in Å from the defect's middle | move to x = 1, in Å | moments at x = 0 and 1, in μB | Bader charges likewise", "nearest_atoms": ["O1 | -0.52 0.71 0.46 | -0.34 -0.11 0.39 | 0.49 0.00 | -1.06 -1.37", "Mg1 | 0.52 -0.71 -0.46 | -0.05 0.10 0.13 | 0.00 0.00 | 1.75 1.75", "Zn1 | -1.19 2.17 -0.57 | 0.13 -0.14 0.09 | 0.00 0.00 | 1.36 1.35", "Ga1 | 0.44 1.15 2.07 | -0.01 -0.02 0.03 | 0.01 0.00 | 2.00 1.98", "O2 | 2.27 -1.62 -0.15 | 0.00 0.01 -0.04 | 0.00 0.00 | -1.42 -1.41", "O3 | 0.51 -0.84 -2.48 | -0.01 0.00 0.06 | 0.00 0.00 | -1.36 -1.35", "O4 | -1.19 -1.78 -0.27 | -0.02 0.00 -0.01 | 0.00 0.00 | -1.41 -1.41", "O5 | 0.88 1.23 -0.94 | -0.07 0.04 0.03 | 0.41 0.00 | -1.14 -1.40", "O6 | 0.71 -0.78 1.93 | 0.07 -0.03 -0.06 | 0.00 0.00 | -1.37 -1.39", "O7 | -1.10 2.33 2.24 | 0.08 0.11 0.22 | 0.01 0.00 | -1.34 -1.35", "O8 | -2.96 1.18 -0.23 | -0.03 -0.03 -0.08 | 0.00 0.00 | -1.34 -1.35", "Ga2 | -2.74 -0.70 -0.41 | -0.04 -0.02 0.04 | 0.00 0.00 | 2.00 2.00", "Zn2 | -2.76 1.24 2.06 | 0.15 -0.05 -0.10 | 0.01 0.00 | 1.36 1.38", "O9 | 2.47 2.31 -2.42 | 0.06 0.03 0.00 | 0.05 0.00 | -1.31 -1.34", "In1 | -1.09 2.19 4.98 | 0.00 0.04 -0.15 | 0.00 0.00 | 1.99 1.99", "Ga3 | -1.09 0.24 -6.51 | 0.00 0.00 0.05 | 0.00 0.00 | 1.98 1.98", "O10 | -1.09 0.25 -8.74 | 0.00 0.00 -0.05 | 0.00 0.00 | -1.34 -1.34"]}, "curves_in_HSE06": {"columns": "x | Q in u½Å | the cell's energy in eV above its own minimum, of Mg_Zn–O_i(-1) | of Mg_Zn–O_i(-2). Brackets mark a point that the curve leaves out, as one charge's electrons are changing their state there or before it, and a dash one that wasn't obtained.", "points": ["-1.09 | -5.36 | (1.509) | –", "-0.79 | -3.87 | 1.401 | –", "-0.55 | -2.69 | 0.633 | (3.241)", "-0.30 | -1.49 | 0.176 | (2.648)", "0.00 | 0.00 | 0.000 | 1.695", "0.20 | 0.98 | 0.064 | 1.097", "0.40 | 1.96 | 0.236 | 0.625", "0.60 | 2.95 | 0.493 | 0.285", "0.80 | 3.93 | 0.814 | 0.075", "1.00 | 4.91 | 1.185 | 0.000", "1.28 | 6.28 | (1.622) | 0.176", "1.50 | 7.36 | – | 0.654", "1.69 | 8.32 | – | 1.462", "1.87 | 9.19 | – | 2.671"]}, "host_crystal": {"primitive_cell_Å": ["6.6346 0.0248 0.0275", "-1.6479 2.8543 0.0000", "1.6985 0.9806 8.6074"], "supercell_matrix": [[-2, -3, 1], [0, 3, -1], [-1, -3, -1]], "nearest_image_Å": 13.2, "means_over_directions_in_r²SCAN": {"optical_permittivity": 4.05, "static_permittivity": 11.9, "mean_longitudinal_optical_phonon_meV": 70}, "masses_of_one_band_and_valley_in_HSE06": {"electron": {"density_of_states": 0.25, "harmonic_mean": 0.25}, "hole": {"density_of_states": 2.1, "harmonic_mean": 1.7}}}, "notes_on_the_results": {"notes_with_values_in_HSE06_unless_they_name_another_method": ["Mg_Zn–O_i(-1) is never the lowest charge (a negative U), by at least 0.43 eV: 0 and -2 are equal at 2.66 eV from the valence band's edge.", "In the search for starts this pair at -1 lay above its separated parts at every Fermi level, so there it isn't bound, and would last only while they can't move."]}, "run_times": ["HSE06 relaxation and search for lower electronic states in our DFT code, 3 runs (169 atoms): 28 to 35 s each on one H100.", "HSE06 in our DFT code: both charges' relaxations, the points of both curves, and the searches for lower electronic states (169 atoms): 237 s on one H100.", "HSE06 relaxation of the perfect supercell, and band edges in the primitive cell, in our DFT code (168 atoms): 20 s on one H200.", "HSE06 electron–phonon couplings with the band edges in our DFT code (169 atoms): 178 s on one H100.", "DD-r²SCAN in our DFT code: both charges' relaxations, the points of both curves, and the searches for lower electronic states (169 atoms): 332 s on one H100.", "DD-r²SCAN relaxation of the perfect supercell, and band edges in the primitive cell, in our DFT code (168 atoms): 27 s on one H200.", "HISS in our DFT code: both charges' relaxations, the points of both curves, and the searches for lower electronic states (169 atoms): 325 s on one H100.", "HISS relaxation of the perfect supercell, and band edges in the primitive cell, in our DFT code (168 atoms): 41 s on one H200.", "r²SCAN in our DFT code: both charges' relaxations, the points of both curves, and the searches for lower electronic states (169 atoms): 1,329 s on 32 vCPUs (AMD EPYC 9755).", "r²SCAN relaxation of the perfect supercell, and band edges in the primitive cell, in our DFT code (168 atoms): 18 s on 32 vCPUs (AMD EPYC)."]}